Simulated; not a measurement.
{"title": "Selective deposition: binding and first reactions of Si(NCO)₄ [tetrakis(isocyanato)silane] on amorphous Si₃N₄ with 4.3 NH₂ and 4.3 NH per nm²", "notation": "A star marks what is bound to the surface. NCO is isocyanato.", "series": [{"series": "Selective deposition: Si(NCO)₄ [tetrakis(isocyanato)silane] on each surface", "what_changes": "the surface"}, {"series": "Selective deposition: each precursor on amorphous Si₃N₄ with 4.3 NH₂ and 4.3 NH per nm²", "what_changes": "the precursor"}], "method": {"slab": "The slab was cut from a glass that learned NEP potentials quenched from the melt, and that r²SCAN+rVV10 relaxed to zero stress. Its lower part is held, and the cut bonds there are capped with H. The learned PET-MAD-S 1.6 annealed both the glass and the slab's top, and r²SCAN+rVV10 then chose among several forms. For this record DFT relaxed all but the 39 held atoms of the slab's 105 (Si₃₁N₄₆H₂₈), in a periodic cell of 10.73 by 10.87 Å at 87° (1.16 nm²) that is 30 Å high.", "dft": "Plane-wave PAW DFT, with a cutoff of 540 eV (around which the plane waves fade out), the Γ point alone, Gaussian smearing of 0.01 eV and a dipole correction. Each gas is one molecule in a box, at the same cutoff. Structures were converged on r²SCAN+rVV10's own forces, to 0.03 eV/Å unless a doubt says otherwise, by our optimiser, in which a learned potential only chooses the next point. Each energy is then a single point with a search for lower electronic states, magnetic ones included. The values in HSE06-D3(BJ), optB88-vdW, rev-vdW-DF2 and ωB97M-V are such single points on r²SCAN+rVV10's structures, and not those methods' own minima or saddles.", "search_for_poses": "Poses of the whole molecule were proposed by the learned potential PET-MAD-S 1.6.0 and another learned potential, from 240 starts and by brief heating. DFT relaxed 7 of the lowest. The bound state is the lowest that stayed whole, of those and of the reactions' own starts, and a lower one may exist.", "search_for_reactions": "The sorts of reaction were chosen by rule, from the molecule's groups and the face's sites. Each was searched with the potential PET-MAD (PET-MAD-S 1.6, learned from r²SCAN without spin), with D3(BJ) added, from many docked starts at a few sites of each kind and from the lowest poses, by climbing from half-made bonds and by driving them. A second search with a learned potential proposed further paths. DFT followed the likeliest paths of the likeliest sorts, going by their tops and by how firmly their products are held. A product is its own path's, and a lower one may lie at another site. A saddle has a negative curvature in DFT, and was followed down on both sides. No barrier was searched for between the gas, the bound state and a path's own start. A lower path, or another reaction altogether, may exist.", "warnings": "The optimiser's points go through the program's interface for dynamics, which can warn of a trajectory's energy whenever the search jumps to an unrelated structure. A real change of electronic state at a given structure shows against its single point, and is then listed as a doubt.", "states": "All of these are r²SCAN+rVV10's, unless a key names another method. An atom's number is its place in the cell, and a bonded neighbour is any atom within about 1.3 times the sum of the covalent radii, which at a saddle can be a mere contact. Energies count from the surface before the step, with any arriving gas far away. An imaginary wavenumber is from DFT's curvature along a direction that the optimiser's model gave, so its size is a lower limit. A slab's gap and edges are those of the whole thin slab at its k-points, surface states and underside included, so they aren't the material's own. Where a molecule has no bound empty level, its LUMO is a state of its box. The dipole is the whole cell's, and is positive where its positive end is on top. Lists of vibrations hold the other atoms still, and so can give a smaller imaginary one. Positions are those of the molecule and the atoms that hold it, with the vacuum along +z."}, "known_errors": ["This method's transition states missed our check against measurements: r²SCAN+rVV10 put 18 of 19, mostly of small molecules on silicon and metals, lower against the gas than experiments do, and was off by 0.38 eV on average (76% of their mean size, or 3.7 decades in a rate at 250 °C), and rev-vdW-DF2 by 0.30 eV (59%). A second check judged r²SCAN+rVV10's mean errors by pass marks that we fixed beforehand. Its measurements are mostly of small molecules, and its desorptions mostly of weakly bound ones, near 200 K. The 55 free-energy barriers to desorption from metals were 22% off, mostly too high, which passes, but is no better than guessing one value for all (rev-vdW-DF2 was 30% off, mostly too low, and misses). Without Au and Ag r²SCAN+rVV10's error is 32%, which would miss. The 31 on bare oxides and graphite were 18% off, which passes (rev-vdW-DF2 was 29% off, and misses). The 20 prefactors of desorption were 1.5 decades off, mostly too high, which only just passes, but is no better than guessing one value for all. The 16 free-energy barriers to a first reaction on metals were 26% off, mostly too low, which misses (rev-vdW-DF2 was 26% off, mostly too low, and misses). The 14 free-energy barriers to a layer's decomposition on metals were 51% off, mostly too high, which misses, and is no better than guessing one value for all (rev-vdW-DF2 was 50% off, and misses). The worst was four times too high, in a perfect layer that left its fragments no free site, and 3 more layers gave no value. The 10 chances that a precursor reacts at a collision were 4.2 decades off, too high in 8, which misses, and is no better than guessing one value for all (rev-vdW-DF2 was 4.0 decades off, too high in 8, and misses). About half of those references are our estimates from the dose that saturates a face, whereas the calculation is for its best site. The 12 chances that H₂ or CH₄ reacts at a collision with a metal were 1.6 decades off, too high in 12, which passes (rev-vdW-DF2 was 1.0 decades off, too high in 10, and passes). The 43 full layers' densities were 27% off, which misses. On metals the outcome was right for 42 of 43 molecules that react on heating, and 18 of 27 that leave whole, which misses. Another 5 of its slowest cases hadn't ended. No rate was checked for a precursor of Mo, Ru or Hf, on a native oxide, or for any precursor on a layer.", "In r²SCAN+rVV10, 39 bound states moved by 0.02 eV on average (1% of the binding), and by 0.2 eV at most. The tops of 34 fastest reactions moved by 0.11 eV (11% of the barrier): four were lower by 0.1 to 0.5 eV, and three were higher, the worst by 0.8 and 1.2 eV. Once a slower reaction's top fell by 0.5 eV, which made it the fastest. Both searches share their potentials and their rules for sites, so they can miss the same path.", "Outside the rates, energies are electronic ones, extrapolated to no smearing, with no zero-point, thermal or entropy terms and no spin–orbit coupling. They hold for this slab and coverage, and the slab's size wasn't varied for this case.", "The face is one ideal slab, without steps, defects or impurities other than any that its description names, and it carries one such molecule in each cell.", "These are calculated steps on ideal slabs, and no forecast of whether or where a film grows, even where the methods agree. A rule that we built on such steps called 22 of 50 published cases of selective deposition rightly (44%), where always saying “no selectivity” gets 25.", "The Si₃N₄ slab isn't in its lowest form. The values here count from the slab as it was prepared, unless they say otherwise."], "doubts": ["This is one patch of 1.2 nm² of one glass, whose sites differ from each other and from other patches'. Its top has tetrahedra that share an edge, which may be unusually reactive."], "binding": {"value": {"quantity": "adsorption energy, which is negative where it binds. With its sign turned it's the barrier to desorption, if none lies in the way of adsorption", "eV": {"r²SCAN+rVV10": -0.98, "HSE06-D3(BJ)": -1.08, "optB88-vdW": -1.07, "rev-vdW-DF2": -0.81, "ωB97M-V": -1.07}, "agreement": "The slab's 5 methods with dispersion agree on the sign, and span 0.27 eV, or 28% of r²SCAN+rVV10's value."}, "relaxed_poses_above_the_lowest_in_r²SCAN+rVV10_eV": "0.00 (it reacted), 0.04 (it reacted), 0.98, 1.00, 1.01, 1.02, 1.10. These are the relaxations' own energies, before any search for a lower magnetic state.", "held_by": "2 hydrogen bonds between its O and the face's H", "shortest_distances_Å": {"its O to the face's H": 2.14}, "states": {"the surface alone": {"bonded_neighbours_Å": {"H96": "N94 1.01", "H102": "N100 1.01"}, "bader_charges_e": {"H96": 0.42, "H102": 0.38}, "gap_eV": {"r²SCAN+rVV10": 3.77, "HSE06-D3(BJ)": 4.4}, "band_edges_from_the_vacuum_eV": {"r²SCAN+rVV10": {"highest_filled": -4.53, "lowest_empty": -0.76}, "HSE06-D3(BJ)": {"highest_filled": -5.15, "lowest_empty": -0.75}}, "dipole_e_Å": 0.48}, "the free molecule": {"bonded_neighbours_Å": {"Si106": "N115 1.68, N118 1.68, N112 1.68, N109 1.69", "O107": "C108 1.16", "O113": "C114 1.16"}, "bader_charges_e": {"Si106": 3.31, "O107": -1.17, "O113": -1.17}, "homo_lumo_gap_eV": {"r²SCAN+rVV10": 6.81, "HSE06-D3(BJ)": 7.68}}, "the bound molecule": {"bonded_neighbours_Å": {"H96": "N94 1.01", "H102": "N100 1.01", "Si106": "N109 1.68, N118 1.68, N112 1.69, N115 1.70", "O107": "C108 1.17", "O113": "C114 1.17"}, "bader_charges_e": {"H96": 0.42, "H102": 0.39, "Si106": 3.31, "O107": -1.2, "O113": -1.2, "sum over the atoms from the gas": -0.06}, "gap_eV": {"r²SCAN+rVV10": 3.73, "HSE06-D3(BJ)": 4.41}, "dipole_e_Å": 0.13}}, "vibrations": {"method": "r²SCAN+rVV10, harmonic, with imaginary wavenumbers written as negative", "moving_atoms": "C4HN4O4Si", "zero_point_energy_less_the_reactants_eV": 0.03, "wavenumbers_per_cm": [3491, 2420, 2373, 2345, 2342, 1498, 1489, 1487, 1478, 1173, 740, 727, 711, 633, 619, 615, 610, 608, 605, 595, 583, 495, 481, 341, 324, 305, 253, 247, 134, 118, 100, 95, 85, 81, 72, 70, 61, 55, 35, 31, 18, 5]}, "positions_Å": "N94 17.53 13.73 13.83; H96 16.74 13.63 14.45; N100 17.80 7.67 14.05; H102 17.20 6.91 14.31; Si106 13.77 9.45 16.80; O107 15.10 12.99 15.66; C108 14.83 11.93 16.08; N109 14.67 10.85 16.58; O110 13.71 7.68 20.30; C111 13.94 8.23 19.30; N112 14.24 8.80 18.29; O113 15.07 6.28 14.81; C114 14.62 7.29 15.21; N115 14.15 8.32 15.59; O116 10.06 10.60 16.06; C117 11.10 10.18 16.39; N118 12.11 9.71 16.84"}, "reactions": [{"sort": "exchange of its NCO with the face's N–H", "equation": "N–H* + Si(NCO)₄ → N–Si(NCO)₃* + HNCO", "reacting_bonds": {"where_the_path's_search_began": "at an NH bonded to two Si, with that group's own hydrogen", "bonds_to_form": ["H90–N118", "Si106–N72"], "bonds_to_break": ["N72–H90", "Si106–N118"]}, "outcome": "Three saddles were found on the path.", "values": [{"quantity": "barrier, from the bound molecule to the highest saddle", "eV": {"r²SCAN+rVV10": 0.42, "HSE06-D3(BJ)": 0.42, "optB88-vdW": 0.41, "rev-vdW-DF2": 0.42, "ωB97M-V": 0.43}, "agreement": "The slab's 5 methods with dispersion span 0.02 eV, or 5% of r²SCAN+rVV10's value."}, {"quantity": "energy of the highest saddle, from the reactants apart", "eV": {"r²SCAN+rVV10": -0.56, "HSE06-D3(BJ)": -0.66, "optB88-vdW": -0.66, "rev-vdW-DF2": -0.4, "ωB97M-V": -0.64}, "agreement": "The slab's 5 methods with dispersion agree on the sign, and span 0.26 eV, or 46% of r²SCAN+rVV10's value."}, {"quantity": "reaction energy with all the products on the surface, from the reactants apart", "eV": {"r²SCAN+rVV10": -1.4, "HSE06-D3(BJ)": -1.55, "optB88-vdW": -1.53, "rev-vdW-DF2": -1.23, "ωB97M-V": -1.49}, "agreement": "The slab's 5 methods with dispersion agree on the sign, and span 0.32 eV, or 23% of r²SCAN+rVV10's value."}, {"quantity": "reaction energy with the by-product in the gas, from the reactants apart", "eV": {"r²SCAN+rVV10": -0.83, "HSE06-D3(BJ)": -0.96, "optB88-vdW": -0.93, "rev-vdW-DF2": -0.73, "ωB97M-V": -0.92}, "agreement": "The slab's 5 methods with dispersion agree on the sign, and span 0.23 eV, or 28% of r²SCAN+rVV10's value."}, {"quantity": "desorption energy of the by-product, which includes the surface's relaxation afterwards, with no barrier searched for", "eV": {"r²SCAN+rVV10": 0.58, "HSE06-D3(BJ)": 0.59, "optB88-vdW": 0.61, "rev-vdW-DF2": 0.5, "ωB97M-V": 0.57}, "agreement": "The slab's 5 methods with dispersion agree on the sign, and span 0.11 eV, or 19% of r²SCAN+rVV10's value."}], "notes": ["Where two minima follow each other on the path, the saddle between them wasn't located. They can differ in conformation or in bonding."], "states": [{"state": "the path's start", "is": "a minimum", "energy_eV": -0.71, "lengths_Å": {"H90–N118": 2.87, "Si106–N72": 3.34, "N72–H90": 1.01, "Si106–N118": 1.68}, "bonded_neighbours_Å": {"N72": "H90 1.01, Si69 1.75, Si59 1.76", "H90": "N72 1.01", "Si106": "N118 1.68, N112 1.69, N109 1.70, N115 1.70", "N118": "C117 1.20, Si106 1.68"}, "bader_charges_e": {"N72": -1.94, "H90": 0.35, "Si106": 3.3, "N118": -1.8, "sum over the atoms from the gas": -0.05}, "gap_eV": {"r²SCAN+rVV10": 3.61, "HSE06-D3(BJ)": 4.27}, "dipole_e_Å": 0.21}, {"state": "saddle 1", "is": "a saddle", "energy_eV": -0.56, "lengths_Å": {"H90–N118": 2.77, "Si106–N72": 2.46, "N72–H90": 1.02, "Si106–N118": 1.71}, "angles_deg": {"N72–H90–N118": 78, "Si106–N118–H90": 66, "H90–N72–Si106": 87, "N118–Si106–N72": 80}, "imaginary_wavenumber_per_cm": 74, "bonded_neighbours_Å": {"N72": "H90 1.02, Si69 1.79, Si59 1.80", "H90": "N72 1.02", "Si106": "N118 1.71, N112 1.71, N115 1.72, N109 1.74", "N118": "C117 1.20, Si106 1.71"}, "bader_charges_e": {"N72": -1.91, "H90": 0.36, "Si106": 3.28, "N118": -1.78}, "gap_eV": {"r²SCAN+rVV10": 3.91, "HSE06-D3(BJ)": 4.7}, "dipole_e_Å": -0.32}, {"state": "intermediate 1", "is": "a minimum", "energy_eV": -0.72, "lengths_Å": {"H90–N118": 2.68, "Si106–N72": 1.97, "N72–H90": 1.02, "Si106–N118": 1.75}}, {"state": "intermediate 2", "is": "a minimum", "energy_eV": -0.87, "lengths_Å": {"H90–N118": 2.28, "Si106–N72": 1.84, "N72–H90": 1.03, "Si106–N118": 1.85}, "bonded_neighbours_Å": {"N72": "H90 1.03, Si106 1.84, Si69 1.86, Si59 1.87", "H90": "N72 1.03", "Si106": "N109 1.73, N115 1.73, N72 1.84, N112 1.84, N118 1.85", "N118": "C117 1.19, Si106 1.85"}, "bader_charges_e": {"N72": -2.04, "H90": 0.44, "Si106": 3.29, "N118": -1.69}, "gap_eV": {"r²SCAN+rVV10": 4.08, "HSE06-D3(BJ)": 4.99}, "dipole_e_Å": -0.53}, {"state": "saddle 2", "is": "a saddle", "energy_eV": -0.56, "lengths_Å": {"H90–N118": 2.29, "Si106–N72": 1.78, "N72–H90": 1.04, "Si106–N118": 2.55}, "angles_deg": {"N72–H90–N118": 102, "Si106–N118–H90": 55, "H90–N72–Si106": 102, "N118–Si106–N72": 75}, "imaginary_wavenumber_per_cm": 82, "bonded_neighbours_Å": {"N72": "H90 1.04, Si106 1.78, Si69 1.87, Si59 1.90", "H90": "N72 1.04", "Si106": "N109 1.69, N115 1.70, N112 1.74, N72 1.78", "N118": "C117 1.19"}, "bader_charges_e": {"N72": -2.08, "H90": 0.47, "Si106": 3.26, "N118": -1.49}, "gap_eV": {"r²SCAN+rVV10": 4.09, "HSE06-D3(BJ)": 5.01}, "dipole_e_Å": -0.43}, {"state": "intermediate 3", "is": "a minimum", "energy_eV": -0.6, "lengths_Å": {"H90–N118": 2.58, "Si106–N72": 1.77, "N72–H90": 1.04, "Si106–N118": 3.02}}, {"state": "intermediate 4", "is": "a minimum", "energy_eV": -0.66, "lengths_Å": {"H90–N118": 1.78, "Si106–N72": 1.76, "N72–H90": 1.07, "Si106–N118": 2.99}}, {"state": "saddle 3", "is": "a saddle", "energy_eV": -0.65, "lengths_Å": {"H90–N118": 1.49, "Si106–N72": 1.74, "N72–H90": 1.15, "Si106–N118": 2.99}, "angles_deg": {"N72–H90–N118": 156, "Si106–N118–H90": 43, "H90–N72–Si106": 94, "N118–Si106–N72": 60}, "imaginary_wavenumber_per_cm": 256, "bonded_neighbours_Å": {"N72": "H90 1.15, Si106 1.74, Si69 1.85, Si59 1.87", "H90": "N72 1.15", "Si106": "N109 1.69, N112 1.70, N115 1.70, N72 1.74", "N118": "C117 1.19"}, "bader_charges_e": {"N72": -2.2, "H90": 0.51, "Si106": 3.27, "N118": -1.48}, "gap_eV": {"r²SCAN+rVV10": 4.09, "HSE06-D3(BJ)": 4.99}, "dipole_e_Å": -0.33}, {"state": "the path's end", "is": "a minimum", "energy_eV": -1.4, "lengths_Å": {"H90–N118": 1.03, "Si106–N72": 1.67, "N72–H90": 3.07, "Si106–N118": 3.71}, "bonded_neighbours_Å": {"N72": "Si106 1.67, Si69 1.76, Si59 1.77", "H90": "N118 1.03", "Si106": "N72 1.67, N109 1.71, N112 1.71, N115 1.71", "N118": "H90 1.03, C117 1.21"}, "bader_charges_e": {"N72": -2.39, "H90": 0.52, "Si106": 3.28, "N118": -1.43}, "gap_eV": {"r²SCAN+rVV10": 4.13, "HSE06-D3(BJ)": 5.0}, "dipole_e_Å": -0.22}, {"state": "the surface after the step", "is": "a minimum", "lengths_Å": {"Si106–N72": 1.66}, "bonded_neighbours_Å": {"N72": "Si106 1.66, Si69 1.76, Si59 1.77", "Si106": "N72 1.66, N112 1.70, N115 1.71, N109 1.72"}, "bader_charges_e": {"N72": -2.39, "Si106": 3.28}, "gap_eV": {"r²SCAN+rVV10": 3.99, "HSE06-D3(BJ)": 4.77}, "band_edges_from_the_vacuum_eV": {"r²SCAN+rVV10": {"highest_filled": -5.28, "lowest_empty": -1.29}, "HSE06-D3(BJ)": {"highest_filled": -5.91, "lowest_empty": -1.15}}, "dipole_e_Å": 0.04}, {"state": "the leaving gas", "is": "a molecule of CHNO", "lengths_Å": {"H90–N118": 1.01}, "bonded_neighbours_Å": {"H90": "N118 1.01", "N118": "H90 1.01, C117 1.21"}, "bader_charges_e": {"H90": 0.47, "N118": -1.35}, "homo_lumo_gap_eV": {"r²SCAN+rVV10": 7.01, "HSE06-D3(BJ)": 7.81}}], "vibrations_at_its_top": {"method": "r²SCAN+rVV10, harmonic, with imaginary wavenumbers written as negative", "moving_atoms": "C4H4N5O4Si", "zero_point_energy_less_the_reactants_eV": 0.05, "wavenumbers_per_cm": [3491, 3442, 3371, 3209, 2372, 2333, 2319, 2239, 1519, 1455, 1451, 1443, 1296, 1266, 1064, 996, 844, 793, 730, 712, 676, 644, 628, 627, 623, 620, 606, 598, 580, 566, 524, 509, 494, 414, 374, 327, 292, 273, 201, 179, 160, 143, 128, 114, 100, 94, 90, 79, 72, 62, 56, 42, 27, -74]}, "positions_Å": {"saddle 2": "Si59 -0.14 8.56 12.38; Si69 2.21 9.36 12.77; N72 0.99 8.51 13.91; H90 1.32 7.53 13.97; Si106 0.89 8.98 15.62; O107 4.30 10.55 16.26; C108 3.17 10.26 16.25; N109 1.97 10.09 16.30; O110 -2.89 10.05 15.77; C111 -1.72 9.98 15.70; N112 -0.53 9.98 15.61; O113 1.21 5.47 17.08; C114 0.88 6.55 16.81; N115 0.43 7.64 16.57; O116 4.50 5.98 14.54; C117 3.80 6.87 14.98; N118 3.10 7.73 15.40", "the surface after the step": "Si59 -0.11 8.58 12.37; Si69 2.14 9.36 12.78; N72 0.86 8.77 13.84; Si106 0.68 8.69 15.49; O107 4.53 9.12 15.90; C108 3.38 9.01 16.04; N109 2.20 8.89 16.26; O110 -1.60 11.85 16.08; C111 -0.98 10.86 16.08; N112 -0.41 9.81 16.16; O113 -1.68 5.59 16.06; C114 -0.83 6.39 16.02; N115 0.08 7.17 16.01"}}, {"sort": "a reaction in which the face's Si–N bond parts", "equation": "Si(NCO)₄ → SiC₄N₄O₄*, with new covalent bonds", "reacting_bonds": {"where_the_path's_search_began": "as in a pose that reacted while it was relaxed", "bonds_to_form": ["N112–Si69", "C111–N72", "Si106–O110"], "bonds_to_break": ["Si69–N72"]}, "outcome": "Two saddles were found on the path.", "doubts": ["Some of these results are doubtful; see the notes after them."], "reference": "Its energies count from another form of the surface, 0.02 eV below the prepared one in r²SCAN+rVV10, unlike the binding's. A barrier from the bound molecule, and the rates, take each state from its own form of the surface, and the plain difference of the two states' energies is 0.02 eV smaller.", "values": [{"quantity": "barrier, from the bound molecule to the highest saddle", "eV": {"r²SCAN+rVV10": 0.85, "HSE06-D3(BJ)": 0.74, "optB88-vdW": 0.77, "rev-vdW-DF2": 0.7, "ωB97M-V": 0.88}, "agreement": "The slab's 5 methods with dispersion span 0.18 eV, or 21% of r²SCAN+rVV10's value."}, {"quantity": "energy of the highest saddle, from the reactants apart", "eV": {"r²SCAN+rVV10": -0.13, "HSE06-D3(BJ)": -0.34, "optB88-vdW": -0.3, "rev-vdW-DF2": -0.12, "ωB97M-V": -0.19}, "agreement": "The slab's 5 methods with dispersion agree on the sign, and span 0.22 eV, or 169% of r²SCAN+rVV10's value."}, {"quantity": "reaction energy with all the products on the surface, from the reactants apart", "eV": {"r²SCAN+rVV10": -1.91, "HSE06-D3(BJ)": -2.08, "optB88-vdW": -1.91, "rev-vdW-DF2": -1.71, "ωB97M-V": -2.02}, "agreement": "The slab's 5 methods with dispersion agree on the sign, and span 0.37 eV, or 19% of r²SCAN+rVV10's value."}], "notes": ["Where two minima follow each other on the path, the saddle between them wasn't located. They can differ in conformation or in bonding."], "states": [{"state": "saddle 2", "is": "a saddle", "energy_eV": -0.13, "lengths_Å": {"N112–Si69": 2.41, "C111–N72": 1.5, "Si106–O110": 3.27, "Si69–N72": 1.9}, "angles_deg": {"N72–Si69–N112": 61, "Si69–N72–C111": 98}, "imaginary_wavenumber_per_cm": 113, "bonded_neighbours_Å": {"Si69": "N50 1.76, N70 1.76, N57 1.76, N72 1.90, Si59 2.54", "N72": "H90 1.03, C111 1.50, Si59 1.80, Si69 1.90", "Si106": "N112 1.67, N118 1.69, N115 1.71, N109 1.73", "O110": "C111 1.21", "C111": "O110 1.21, N112 1.33, N72 1.50", "N112": "C111 1.33, Si106 1.67"}, "bader_charges_e": {"Si69": 3.13, "N72": -1.7, "Si106": 3.26, "O110": -1.24, "C111": 1.86, "N112": -1.79, "sum over the atoms from the gas": -0.45}, "gap_eV": {"r²SCAN+rVV10": 3.93, "HSE06-D3(BJ)": 4.79}, "dipole_e_Å": -0.41}, {"state": "the path's end", "is": "a minimum", "energy_eV": -1.91, "lengths_Å": {"N112–Si69": 1.76, "C111–N72": 1.33, "Si106–O110": 2.02, "Si69–N72": 3.13}, "bonded_neighbours_Å": {"Si69": "N50 1.72, N70 1.74, N112 1.76, N57 1.77", "N72": "H90 1.01, C111 1.33, Si59 1.79", "Si106": "N118 1.71, N109 1.72, N112 1.77, N115 1.79, O110 2.02, C111 2.30", "O110": "C111 1.27, Si106 2.02", "C111": "O110 1.27, N72 1.33, N112 1.35, Si106 2.30", "N112": "C111 1.35, Si69 1.76, Si106 1.77"}, "bader_charges_e": {"Si69": 3.2, "N72": -1.59, "Si106": 3.27, "O110": -1.31, "C111": 1.92, "N112": -1.93, "sum over the atoms from the gas": -0.57}, "gap_eV": {"r²SCAN+rVV10": 4.21, "HSE06-D3(BJ)": 5.06}, "dipole_e_Å": -0.48, "other_bonds_since_the_reactants": "Si106–C111 formed"}], "notes_on_the_results": {"doubts": ["As the surface before the step was relaxed, Si69–N72 formed, so it may differ from its description."]}}], "rates": {"about": "Rates are by transition-state theory, from each named method's energies on r²SCAN+rVV10's structures, with a value for each temperature. The spread is the range of the methods' logarithms. rev-vdW-DF2 and optB88-vdW are close kin, so their agreement shows little. Gases are ideal, with their translation, rigid rotation, symmetry number and spin. Calculated vibrations are r²SCAN+rVV10's harmonic ones, of the whole molecule and of the surface's light atoms that it engages. A small imaginary one counts as real, and any under 50 cm⁻¹ is raised to that. Estimated vibrations come from a rule of ours, which turns a gas's rigid motions into soft vibrations and is fitted to calculated ones, so their prefactors are only typical ones. On 919 calculated states, most of them outside that fit, it misses the free energy's thermal part by 12% on average (about 13-fold in a rate at 280 °C), and by far more with bulky ligands, so it's shifted to match a like calculated state where there is one. Every site is taken to cover 0.2 nm², to match the calculated one, to ignore its neighbours and to trap each molecule that strikes it while it's empty. Desorption follows from that by detailed balance. “At once” marks a constant over kT/h, about 10¹³ s⁻¹, where this theory fails and no spread is given. A reaction's rate is how fast an unreacted site is converted for good, if that were its only reaction. A product can fall back until its by-product leaves, or until a further step uses it up, which is assumed to take a second. Only the time that a site spends unreacted is counted, so a rate can exceed that step's. The rate includes the wait for a molecule, so it can't exceed the collisions, and methods that all reach that limit may still differ on the barrier. Tunnelling, other conformers and a weakly bound molecule's free gliding are left out, so the spread isn't the whole error. These are single steps on an ideal face, and not rates of growth.", "celsius": [150, 250, 350, 450], "gas_pressure_Pa": 10, "log10_collisions_with_a_site_per_second": [4.3, 4.2, 4.2, 4.1], "the_whole_molecule": {"vibrations": "calculated", "entropy_of_adsorption_J_per_mol_K_at_250_C_and_1_bar": -219, "desorption": {"log10_prefactor_per_second_at_250_C": 19.4, "arrhenius_activation_energy_eV_at_250_C": {"r²SCAN+rVV10": 0.88, "rev-vdW-DF2": 0.71, "optB88-vdW": 0.96, "HSE06-D3(BJ)": 0.97, "ωB97M-V": 0.97}, "log10_rate_constant_per_second": {"r²SCAN+rVV10": [9.0, 11.0, 12.3, "at once"], "rev-vdW-DF2": [11.0, 12.6, "at once", "at once"], "optB88-vdW": [8.0, 10.2, 11.7, 12.7], "HSE06-D3(BJ)": [7.8, 10.1, 11.5, 12.6], "ωB97M-V": [7.9, 10.1, 11.6, 12.7], "spread": [3.2, 2.5, null, null]}}, "log10_share_of_sites_taken_if_it_did_not_react": {"r²SCAN+rVV10": [-4.7, -6.8, -8.2, -9.1], "rev-vdW-DF2": [-6.7, -8.4, -9.5, -10.3], "optB88-vdW": [-3.7, -6.0, -7.5, -8.6], "HSE06-D3(BJ)": [-3.5, -5.8, -7.4, -8.5], "ωB97M-V": [-3.6, -5.9, -7.4, -8.5], "spread": [3.2, 2.6, 2.1, 1.8]}}, "reactions": [{"equation": "N–H* + Si(NCO)₄ → N–Si(NCO)₃* + HNCO", "vibrations": "calculated", "over_its_transition_state_from_the_bound_molecule": {"log10_prefactor_per_second_at_250_C": 11.1, "arrhenius_activation_energy_eV_at_250_C": {"r²SCAN+rVV10": 0.41, "rev-vdW-DF2": 0.4, "optB88-vdW": 0.39, "HSE06-D3(BJ)": 0.41, "ωB97M-V": 0.42}, "log10_rate_constant_per_second": {"r²SCAN+rVV10": [6.3, 7.2, 7.8, 8.3], "rev-vdW-DF2": [6.4, 7.3, 7.9, 8.3], "optB88-vdW": [6.5, 7.4, 8.0, 8.4], "HSE06-D3(BJ)": [6.3, 7.2, 7.9, 8.3], "ωB97M-V": [6.1, 7.1, 7.7, 8.2], "spread": [0.4, 0.3, 0.3, 0.2]}}, "log10_reverse_rate_constant_per_second": {"r²SCAN+rVV10": [0.9, 2.9, 4.2, 5.2], "rev-vdW-DF2": [1.1, 3.0, 4.3, 5.3], "optB88-vdW": [0.6, 2.6, 4.0, 5.0], "HSE06-D3(BJ)": [0.3, 2.4, 3.8, 4.8], "ωB97M-V": [0.8, 2.8, 4.2, 5.1], "spread": [0.8, 0.6, 0.5, 0.5]}, "desorption_of_its_by_product": {"log10_prefactor_per_second_at_250_C": 16.3, "arrhenius_activation_energy_eV_at_250_C": {"r²SCAN+rVV10": 0.48, "rev-vdW-DF2": 0.4, "optB88-vdW": 0.51, "HSE06-D3(BJ)": 0.49, "ωB97M-V": 0.47}, "log10_rate_constant_per_second": {"r²SCAN+rVV10": [10.6, 11.7, 12.4, 12.9], "rev-vdW-DF2": [11.5, 12.5, 13.1, "at once"], "optB88-vdW": [10.2, 11.4, 12.2, 12.7], "HSE06-D3(BJ)": [10.4, 11.6, 12.3, 12.8], "ωB97M-V": [10.7, 11.8, 12.5, 13.0], "spread": [1.3, 1.1, 0.9, null]}}, "log10_chance_that_a_colliding_molecule_reacts_before_it_leaves": {"r²SCAN+rVV10": [-2.7, -3.8, -4.5, -5.0], "rev-vdW-DF2": [-4.6, -5.3, -5.8, -6.1], "optB88-vdW": [-1.5, -2.8, -3.7, -4.3], "HSE06-D3(BJ)": [-1.5, -2.8, -3.7, -4.3], "ωB97M-V": [-1.8, -3.0, -3.9, -4.4], "spread": [3.1, 2.5, 2.1, 1.8]}, "log10_rate_per_site_per_second_if_it_were_the_only_reaction": {"r²SCAN+rVV10": [1.5, 0.4, -0.3, -0.9], "rev-vdW-DF2": [-0.4, -1.1, -1.6, -2.0], "optB88-vdW": [2.8, 1.4, 0.5, -0.1], "HSE06-D3(BJ)": [2.7, 1.4, 0.5, -0.2], "ωB97M-V": [2.5, 1.2, 0.3, -0.3], "spread": [3.2, 2.5, 2.1, 1.9]}}, {"equation": "Si(NCO)₄ → SiC₄N₄O₄*, with new covalent bonds", "note": "By r²SCAN+rVV10 at 450 °C its product mostly falls back, so its rate rests on the assumed further step, and would be higher if that is quicker.", "vibrations": "calculated and estimated", "over_its_transition_state_from_the_bound_molecule": {"log10_prefactor_per_second_at_250_C": 11.1, "log10_rate_constant_per_second": {"r²SCAN+rVV10": [1.2, 3.1, 4.4, 5.3], "rev-vdW-DF2": [3.0, 4.6, 5.6, 6.4], "optB88-vdW": [2.2, 3.9, 5.0, 5.9], "HSE06-D3(BJ)": [2.5, 4.2, 5.3, 6.1], "ωB97M-V": [0.9, 2.8, 4.2, 5.1], "spread": [2.1, 1.8, 1.4, 1.3]}}, "log10_rate_per_site_per_second_if_it_were_the_only_reaction": {"r²SCAN+rVV10": [-3.5, -3.7, -3.8, -4.3], "rev-vdW-DF2": [-3.7, -3.8, -4.1, -5.6], "optB88-vdW": [-1.6, -2.1, -2.6, -4.2], "HSE06-D3(BJ)": [-1.1, -1.7, -2.1, -3.1], "ωB97M-V": [-2.8, -3.1, -3.3, -3.7], "spread": [2.6, 2.1, 2.0, 2.5]}}]}, "run_times": ["placing of the adsorbate's starts, by geometry alone: 4 s on 4 vCPUs (AMD EPYC).", "relaxations with a learned potential, and not DFT, 2 runs (118 atoms): 3 to 60 s each on one shared H100.", "anneals by molecular dynamics, and relaxations with a learned potential, and not DFT, 3 runs (114 to 118 atoms): 28 to 62 s each on one shared H100.", "search for poses with the learned potential PET-MAD-S 1.6.0 and D3 (118 atoms): 2,520 s on 16 vCPUs (AMD EPYC).", "r²SCAN+rVV10 relaxation, with the learned potential PET-MAD choosing the steps, 13 runs (105 to 118 atoms): 36 to 149 s each on 16 vCPUs (AMD EPYC, Intel Xeon).", "r²SCAN+rVV10 single point, with a search for lower electronic states, 24 runs (105 to 118 atoms): 37 to 158 s each on 16 vCPUs (AMD EPYC, Intel Xeon).", "r²SCAN+rVV10 relaxation of a molecule in the DFT code, with the learned potential PET-MAD choosing the steps, 2 runs (4 to 13 atoms): 42 to 54 s each on 8 vCPUs (AMD EPYC, Intel Xeon).", "r²SCAN+rVV10 single point of a molecule in the DFT code, with a search for lower electronic states, 2 runs (4 to 13 atoms): 33 to 39 s each on 8 vCPUs (AMD EPYC, Intel Xeon).", "search for the step's paths with the learned potential PET-MAD and D3(BJ) (118 atoms): 10,573 s on 16 vCPUs (AMD EPYC).", "first guesses at the step's saddles with the learned potential PET-MAD and D3(BJ) (118 atoms): 673 s on 16 vCPUs (AMD EPYC).", "searches for saddles and their ends with a learned potential, and not DFT, 3 runs (118 atoms): 27 to 734 s each on one shared H100.", "turning groups about their bonds, with no energies: 2 s on 4 vCPUs (AMD EPYC).", "checks of the proposed structures with the learned potential PET-MAD and D3(BJ) (118 atoms): 401 s on 8 vCPUs (AMD EPYC).", "r²SCAN+rVV10 search for saddles and their ends in the DFT code, with the learned potential PET-MAD choosing the steps, 2 runs (118 atoms): 1,589 to 3,627 s each on 32 vCPUs (Intel Xeon).", "rev-vdW-DF2 single point of a molecule in the DFT code, with a search for lower electronic states, 2 runs (4 to 13 atoms): 60 to 67 s each on 8 vCPUs (Intel Xeon).", "optB88-vdW single point of a molecule in the DFT code, with a search for lower electronic states, 2 runs (4 to 13 atoms): 60 to 80 s each on 8 vCPUs (Intel Xeon).", "HSE06-D3(BJ) single point of a molecule in the DFT code, with a search for lower electronic states (13 atoms): 37 s on 16 vCPUs (AMD EPYC).", "ωB97M-V single point of a molecule in the DFT code, with a search for lower electronic states (13 atoms): 242 s on 16 vCPUs (Intel Xeon).", "HSE06-D3(BJ) single point of a molecule in the DFT code, with a search for lower electronic states (4 atoms): 100 s on 8 vCPUs (Intel Xeon).", "ωB97M-V single point of a molecule in the DFT code, with a search for lower electronic states (4 atoms): 245 s on 8 vCPUs (Intel Xeon).", "rev-vdW-DF2 single point, with a search for lower electronic states, 3 runs (105 to 118 atoms): 24 to 96 s each on 16 vCPUs (AMD EPYC, Intel Xeon).", "optB88-vdW single point, with a search for lower electronic states, 3 runs (105 to 118 atoms): 25 to 67 s each on 16 vCPUs (AMD EPYC, Intel Xeon).", "HSE06-D3(BJ) single point, with a search for lower electronic states (105 atoms): 17 s on one H200.", "ωB97M-V single point, with a search for lower electronic states (105 atoms): 24 s on one H200.", "rev-vdW-DF2 single points on 7 structures in the DFT code, with a search for lower electronic states (118 atoms): 350 s on 16 vCPUs (AMD EPYC).", "optB88-vdW single points on 7 structures in the DFT code, with a search for lower electronic states (118 atoms): 236 s on 16 vCPUs (AMD EPYC).", "HSE06-D3(BJ) single points on 7 structures in the DFT code, with a search for lower electronic states (118 atoms): 2,019 s on 16 vCPUs (Intel Xeon).", "ωB97M-V single points on 7 structures in the DFT code, with a search for lower electronic states (118 atoms): 4,308 s on 16 vCPUs (Intel Xeon).", "HSE06-D3(BJ) single point, with a search for lower electronic states, 2 runs (105 to 118 atoms): 172 to 224 s each on 16 vCPUs (AMD EPYC, Intel Xeon).", "ωB97M-V single point, with a search for lower electronic states, 2 runs (105 to 118 atoms): 881 to 1,489 s each on 16 vCPUs (Intel Xeon).", "rev-vdW-DF2 single points on 4 structures in the DFT code, with a search for lower electronic states (118 atoms): 183 s on 16 vCPUs (AMD EPYC).", "optB88-vdW single points on 4 structures in the DFT code, with a search for lower electronic states (118 atoms): 321 s on 16 vCPUs (Intel Xeon).", "HSE06-D3(BJ) single points on 4 structures in the DFT code, with a search for lower electronic states (118 atoms): 1,440 s on 16 vCPUs (Intel Xeon).", "ωB97M-V single points on 4 structures in the DFT code, with a search for lower electronic states (118 atoms): 3,014 s on 16 vCPUs (Intel Xeon).", "r²SCAN+rVV10 force constants by finite differences in the DFT code, 10 runs (105 to 118 atoms): 62 to 1,156 s each on 16 vCPUs (AMD EPYC, Intel Xeon).", "r²SCAN+rVV10 force constants by finite differences in the DFT code, 2 runs (4 to 13 atoms): 66 to 1,872 s each on 8 vCPUs (AMD EPYC, Intel Xeon)."]}